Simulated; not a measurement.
{"formula": "TmAs", "space_group": "Fm-3m", "property": "relaxed structure and ground state", "method": {"name": "OFR2", "program": "VASP 6.6.1", "in_general": "The crystal is relaxed with density functional theory in VASP, a plane-wave PAW code, using OFR2, a meta-GGA functional that takes the density's Laplacian in place of the orbitals' kinetic energy, with spin. DFT starts from a learned potential's guess (PET-MAD or PET-OMat) where that lies near the starting structure, and from the starting structure too where the guess goes far. A few collinear magnetic orders are tried wherever a moment survives, and the relaxation keeps the starting symmetry unless such an order lowers it. All this is at 0 K, for perfectly ordered crystals, without zero-point energy, spin–orbit coupling, a Hubbard U or long-range dispersion forces. VASP gives the energies, forces and stresses, and our own optimiser moves the atoms and the cell, with the stress corrected for the finite cutoff. In our tests 14 of 17 magnets with up to four atoms gave a result, for 4 to 38 core-hours each, and most larger ones hadn't after three hours on 16 CPUs. Its stress missed its energy's slope by enough to move the volumes of elemental H, Mn and Fe by 4 to 5%, and its forces on Zr were noisy by up to 0.08 eV/Å. Two elements that it doesn't take here converged in it to energies that seem too low by over 0.1 eV per atom, and a compound could do the same.", "caveats": ["Holding 4f in the core can leave false steps in formation energy against La and Lu, which keep it in the valence. We haven't measured them in OFR2. A frozen 4f shell overstates the lanthanides' contraction. In our r²SCAN tests against measured cells, insulators' volumes were typically 2% too large with Pr or Nd and 1 to 2% too small with Dy to Tm, against 0.5% too large with Y, La or Lu.", "In our tests this functional took one or more elements, which it isn't run on, to energies that seem too low by over 0.1 eV per atom. A compound could do the same.", "Our PAW files hold the 4f electrons of Tm in the core, as those of a trivalent ion, so its 4f moments and levels are left out unless a method treats that shell by name."]}, "notes": ["Tm is calculated as trivalent, with its 4f electrons held in the core, so their moment and levels are left out.", "Holding 4f in the core can leave false steps in formation energy against La and Lu, which keep it in the valence. We haven't measured them in OFR2. A frozen 4f shell overstates the lanthanides' contraction. In our r²SCAN tests against measured cells, insulators' volumes were typically 2% too large with Pr or Nd and 1 to 2% too small with Dy to Tm, against 0.5% too large with Y, La or Lu."], "values": {"volume_Å3_per_atom": 22.79, "density_g_per_cm3": 8.88, "formation_energy_eV_per_atom": -1.681, "band_gap_eV": 0.0, "magnetic_order_without_4f_moments": "none"}, "structure": {"cell": {"a": 5.67}, "sites": [["Tm", "4a", 0, 0, 0], ["As", "4b", 0.5, 0.5, 0.5]], "relaxed_in": "OFR2", "starting_structure": "a measured one from the Crystallography Open Database", "before_relaxation": {"space_group": "Fm-3m", "cell": {"a": 5.711}, "sites": [["Tm", "4a", 0, 0, 0], ["As", "4b", 0.5, 0.5, 0.5]]}}, "measured": ["Measured at an unlisted temperature: a = 5.711 Å (Wyckoff, Crystal Structures, volume 1, 1963; COD 9008750). The relaxed volume is 2.1% smaller."], "notes_on_the_results": {"notes": ["Relaxed TmAs: space group Fm-3m, 2 atoms in the primitive cell, 22.79 Å³ per atom, 8.88 g/cm³", "Neighbours: Tm has 6 As at 2.84 Å [TmAs₆ octahedron]. As has 6 Tm at 2.84 Å.", "Formation energy: −1.681 eV per atom, from hcp Tm (space group P6_3/mmc) and grey As (space group R-3m).", "Magnetism: no moments. No lower state came from starting with parallel spins. Tm's 4f moment is left out, since its 4f electrons are held in the core.", "Band gap (OFR2): none, so it is a metal. Its electrons could fill whole bands, but these overlap the next by at least 0.91 eV. The density of states at the Fermi level, averaged over about 0.1 eV, is 0.10 per eV per atom."]}, "run_times": {"this_calculation": ["VASP, OFR2 single point, 3 runs (2 atoms, light settings): from 19 s (5×5×5 k-mesh, spin-polarised) to 35 s (1,024 k-points, spin-polarised) on 4 vCPUs, summing to 78 s.", "The learned potential PET-OMat, finite-difference Hessian to precondition DFT's relaxation, 2 runs (2 atoms): 9 to 10 s each on 4 vCPUs (AMD EPYC).", "VASP, OFR2 relaxation, 2 runs (2 atoms, 3 steps): 61 s (1,024 k-points) and 1.9 min (13×13×13 k-mesh) on 4 vCPUs (AMD EPYC).", "VASP, OFR2 single point with band energies (2 atoms, 1,024 k-points, bands at 96 k-points): 41 s on 4 vCPUs (Intel Xeon).", "Together these used 21 vCPU-minutes."]}}